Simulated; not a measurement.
{"material": "amorphous Si₅₂Ca₂₉P₁₁B₈ oxide", "family": "silicate glasses and oxynitrides", "design": {"base": "Si", "second": "B", "second_percent": 8, "third": "Ca", "third_percent": 29, "fourth": "P", "fourth_percent": 11, "nitrogen": 0}, "nominal_atomic_percent": {"B": 2.94, "Ca": 10.64, "O": 63.3, "P": 4.04, "Si": 19.08}, "method": "One cell of this glass, which learned potentials quenched from the melt and DFT then relaxed. One cell's values scatter about the glass's. Springs kept the hot anions from pairing. So fast a quench leaves more disorder than a real glass has, and the composition may really crystallise or unmix. VASP then calculated the cells in r²SCAN+rVV10 at one k-point, without spin. A learned potential proposes how the ions follow a strain or a field, and directions in which it slides are pinned. That can leave one cell's modulus a fifth too high. The moduli are Voigt's averages, an upper bound. Neighbours are counted within 1.32 times the cation's usual distance to its three nearest anions, and their means are over the cations. The mean bond length averages each kind of bond's median. The formation energy is from the elements' crystals and molecules, with no correction. The electrons' responses are plain r²SCAN's. The spectrum is of independent electrons on a finer mesh, with the empty bands raised by HSE06's shift. Tauc's line is fitted where α is 30,000 to 200,000 per cm, and no gap is given where it ends well below the cells' lowest transitions. The index is at 633 nm, from ε∞ in a finite field, with that spectrum's dispersion.", "check_against_measurements": {"summary": "Against measurements on dense films and bulk glasses of oxides and oxynitrides, this method's mean error, and its root-mean-square error in a change, were: density 1% low and 5% (45 cases); Young's modulus 18% low and 21% (29 cases); index 1% high and 3% (34 cases); dielectric constant κ 3% low and 37% (76 cases); Tauc gap 13% low and 23% (31 cases, and 1 with no value). Over amorphous materials of all sorts, they were 1% high and 2% for 50 bond lengths, and 1% high and 13% for 53 coordination numbers. No formation energy or thermal conductivity was compared.", "properties": {"density": {"bar": "met", "least_change_taken_as_resolved": "12%"}, "Young's modulus": {"bar": "missed, with an error in a change of 21% (23% among films), against a bar of 11% and 64% for predicting no change", "least_change_taken_as_resolved": "26%"}, "refractive index": {"bar": "missed, with an error in a change of 4.1% among films, against a bar of 3.5% and 19% for predicting no change", "least_change_taken_as_resolved": "7%"}, "dielectric constant κ": {"bar": "missed, with an error in a change of 37% (45% among films), against a bar of 15% and 90% for predicting no change", "least_change_taken_as_resolved": "45%"}, "Tauc gap": {"bar": "missed, with an error in a change of 23%, against a bar of 9% and 39% for predicting no change", "least_change_taken_as_resolved": "26%"}, "mean bond length": {"bar": "missed, with an error in a change of 2.7% among films, against a bar of 2% and 22% for predicting no change", "least_change_taken_as_resolved": "4%"}, "mean coordination number": {"bar": "missed, with an error in a change of 13% (15% among films), against a bar of 10% and 69% for predicting no change", "least_change_taken_as_resolved": "17%"}}}, "atoms_in_the_cell": {"B": 2, "Ca": 11, "O": 62, "P": 4, "Si": 19}, "density_g_per_cm3": 2.638, "youngs_modulus_gpa": 58.314, "mean_coordination": 4.528, "mean_bond_length_angstrom": 1.904, "formation_energy_ev_per_atom": -3.023, "static_dielectric_constant": 7.513, "refractive_index": 1.575, "tauc_gap_ev": 6.786, "bulk_modulus_gpa": 31.345, "shear_modulus_gpa": 24.503, "electronic_dielectric_constant": 2.447, "hse06_gap_between_levels_at_gamma_ev": 5.966, "failures": [], "structure_from_the_learned_potential": {"cubic_cell_side_angstrom": 11.029, "positions_angstrom": {"B": [[10.442, 8.83, 4.355], [7.051, 6.604, 7.668]], "Ca": [[7.292, 7.289, 0.058], [9.773, 9.45, 0.898], [10.944, 9.666, 7.724], [5.023, 10.556, 7.682], [1.759, 7.941, 0.749], [7.048, 4.922, 4.917], [4.613, 3.334, 7.454], [1.723, 3.039, 5.168], [10.776, 5.361, 6.303], [3.564, 5.527, 2.203], [4.198, 7.091, 6.338]], "O": [[3.405, 4.783, 5.998], [5.977, 1.417, 7.232], [10.781, 0.911, 0.879], [5.58, 8.66, 10.31], [6.23, 6.039, 6.799], [6.999, 4.291, 10.963], [3.32, 3.725, 3.729], [7.464, 4.671, 2.34], [5.788, 6.072, 1.173], [2.626, 2.264, 7.272], [2.992, 10.048, 3.331], [5.207, 3.67, 1.641], [10.666, 3.038, 5.967], [4.613, 4.861, 9.055], [1.053, 7.419, 7.065], [2.174, 5.85, 8.67], [0.592, 9.685, 4.566], [8.881, 6.091, 5.544], [8.589, 0.714, 2.292], [10.758, 6.085, 8.629], [5.355, 3.431, 5.267], [1.33, 2.929, 1.323], [3.147, 9.534, 10.506], [9.728, 8.691, 5.695], [3.334, 7.864, 4.475], [9.35, 3.099, 1.371], [0.758, 5.135, 4.426], [2.477, 0.672, 0.766], [8.52, 1.143, 8.118], [7.331, 8.016, 4.71], [7.143, 6.103, 9.012], [0.808, 9.584, 1.867], [10.729, 7.56, 3.767], [2.78, 4.623, 10.987], [1.524, 2.644, 9.697], [6.87, 10.715, 9.482], [1.088, 0.313, 8.327], [8.488, 1.245, 10.746], [5.074, 0.0, 0.322], [7.909, 7.664, 7.368], [8.938, 3.436, 3.963], [3.492, 0.873, 9.356], [4.939, 5.608, 4.142], [7.213, 10.627, 4.314], [9.517, 9.622, 3.419], [9.512, 6.838, 10.914], [9.066, 4.488, 9.515], [9.412, 0.957, 4.782], [4.004, 8.45, 8.211], [7.471, 9.486, 0.746], [3.59, 6.975, 10.463], [1.033, 8.021, 9.53], [9.515, 10.091, 9.564], [8.042, 2.813, 6.177], [3.637, 7.999, 1.978], [5.307, 9.111, 3.37], [0.239, 4.754, 10.798], [1.398, 6.275, 2.11], [6.968, 3.392, 8.44], [9.974, 5.422, 2.517], [5.464, 9.339, 5.98], [1.218, 0.865, 3.085]], "P": [[4.252, 4.368, 4.755], [6.257, 4.634, 1.28], [1.062, 6.941, 8.486], [3.795, 8.681, 3.315]], "Si": [[9.031, 4.166, 2.532], [1.436, 3.692, 10.918], [8.445, 0.226, 9.459], [7.369, 2.102, 7.473], [1.348, 10.217, 3.243], [3.543, 0.07, 10.779], [2.07, 1.517, 8.576], [10.093, 5.601, 10.102], [0.286, 6.121, 3.252], [7.457, 4.545, 9.428], [1.213, 1.326, 1.517], [8.681, 10.968, 3.739], [4.056, 8.376, 9.776], [6.319, 9.306, 4.657], [3.403, 5.505, 9.758], [9.278, 1.529, 1.078], [8.484, 7.62, 5.799], [6.29, 10.05, 10.874], [9.361, 2.511, 5.257]]}}, "structure_relaxed_by_dft": {"cubic_cell_side_angstrom": 10.995, "positions_angstrom": {"B": [[10.424, 8.798, 4.368], [7.008, 6.607, 7.675]], "Ca": [[7.256, 7.258, 0.123], [9.762, 9.408, 0.865], [10.891, 9.635, 7.716], [4.639, 10.657, 7.4], [1.764, 7.938, 0.71], [7.032, 4.886, 4.935], [4.603, 3.316, 7.467], [1.702, 2.94, 5.114], [10.801, 5.348, 6.244], [3.516, 5.494, 2.218], [4.181, 7.086, 6.315]], "O": [[3.374, 4.766, 6.008], [5.934, 1.388, 7.217], [10.77, 0.902, 0.883], [5.588, 8.636, 10.284], [6.198, 6.032, 6.794], [6.961, 4.267, 10.948], [3.296, 3.711, 3.743], [7.398, 4.575, 2.363], [5.744, 6.019, 1.213], [2.673, 2.139, 7.203], [3.009, 10.011, 3.339], [5.148, 3.613, 1.622], [10.645, 3.01, 5.996], [4.627, 4.836, 9.055], [1.096, 7.378, 7.012], [2.173, 5.817, 8.643], [0.614, 9.66, 4.577], [8.859, 6.057, 5.595], [8.576, 0.726, 2.287], [10.726, 6.086, 8.574], [5.32, 3.408, 5.284], [1.324, 2.937, 1.311], [3.156, 9.535, 10.473], [9.701, 8.671, 5.709], [3.317, 7.812, 4.436], [9.357, 3.105, 1.366], [0.719, 5.033, 4.326], [2.503, 0.693, 0.792], [8.511, 1.137, 8.07], [7.321, 7.974, 4.702], [7.091, 6.099, 9.016], [0.83, 9.559, 1.868], [10.72, 7.516, 3.815], [2.774, 4.632, 10.962], [1.53, 2.673, 9.626], [6.876, 10.698, 9.466], [1.117, 0.278, 8.338], [8.491, 1.274, 10.698], [5.093, 0.014, 0.352], [7.866, 7.669, 7.375], [8.968, 3.432, 3.962], [3.503, 0.911, 9.352], [4.923, 5.576, 4.153], [7.19, 10.584, 4.284], [9.505, 9.58, 3.415], [9.478, 6.855, 10.86], [9.018, 4.49, 9.486], [9.393, 0.943, 4.781], [3.984, 8.487, 8.157], [7.473, 9.461, 0.765], [3.595, 6.984, 10.396], [1.048, 8.005, 9.468], [9.518, 10.074, 9.542], [7.995, 2.793, 6.142], [3.616, 7.968, 1.949], [5.304, 9.04, 3.333], [0.233, 4.761, 10.742], [1.359, 6.272, 2.059], [6.939, 3.372, 8.412], [9.865, 5.471, 2.483], [5.407, 9.306, 5.925], [1.237, 0.88, 3.099]], "P": [[4.224, 4.349, 4.771], [6.203, 4.578, 1.294], [1.075, 6.917, 8.436], [3.792, 8.633, 3.287]], "Si": [[8.995, 4.157, 2.526], [1.429, 3.703, 10.872], [8.434, 0.235, 9.425], [7.332, 2.075, 7.446], [1.363, 10.19, 3.247], [3.571, 0.096, 10.769], [2.08, 1.504, 8.56], [10.052, 5.609, 10.048], [0.257, 6.095, 3.209], [7.405, 4.532, 9.409], [1.227, 1.334, 1.523], [8.664, 10.929, 3.723], [4.072, 8.393, 9.723], [6.304, 9.258, 4.627], [3.409, 5.503, 9.731], [9.269, 1.533, 1.071], [8.461, 7.594, 5.818], [6.301, 10.03, 10.842], [9.343, 2.496, 5.262]]}}, "run_times": ["melt and quench on the learned potential PET-MAD-S 1.6 (with VASP's single points, to correct its pressure), 6 runs (98 to 101 atoms): 6,614 to 8,567 s each on 4 vCPUs (AMD EPYC).", "r²SCAN+rVV10 relaxation in VASP, 6 runs (98 to 101 atoms): 311 to 1,394 s each on 16 vCPUs (AMD EPYC, Intel Xeon).", "r²SCAN response to a field in VASP, 4 runs (98 to 101 atoms): 1,269 to 1,891 s each on 16 vCPUs (AMD EPYC).", "r²SCAN response to a field in VASP (again, by damped steps, as the Born charges had missed their sum rule), 2 runs (98 to 101 atoms): 1,033 to 2,624 s each on 16 vCPUs (AMD EPYC, Intel Xeon).", "r²SCAN+rVV10 force constants in VASP, 4 runs (98 to 101 atoms): 457 to 1,129 s each on 16 vCPUs (AMD EPYC, Intel Xeon).", "r²SCAN+rVV10 elastic constants in VASP, 5 runs (98 to 101 atoms): 676 to 1,458 s each on 16 vCPUs (AMD EPYC).", "HSE06 levels in VASP, 4 runs (98 to 101 atoms): 155 to 291 s each on 16 vCPUs (AMD EPYC, Intel Xeon).", "r²SCAN optical spectrum in VASP, 4 runs (98 to 101 atoms): 636 to 749 s each on 16 vCPUs (AMD EPYC, Intel Xeon).", "r²SCAN+rVV10 elastic constants in VASP, with no result: 778 s on 16 vCPUs (AMD EPYC)."]}